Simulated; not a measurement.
{"formula": "MnFe2O4", "space_group": "Fd-3m", "property": "the elastic constants, and the bulk, shear and Young's moduli", "method": {"name": "small strains, starting from the crystal as relaxed in r²SCAN+U (U = 1.7 eV on Mn and 2.5 eV on Fe)", "program": "our DFT code", "run_in": "r²SCAN+U", "as_run": ["Our DFT code strained the relaxed crystal, in r²SCAN+U."], "in_general": "The cell is strained slightly along each independent direction, its atoms are relaxed, and the elastic constants are read from the stresses, in the ground state's own method and magnetic order. The moduli are Hill's means for a dense polycrystal at 0 K. They say how a perfect crystal gives at first, and nothing of when it yields or breaks. Our DFT code, VASP or ABINIT gives the forces and stresses, and our own scripts fit the constants to them. Outside our DFT code they also relax the atoms, and they correct VASP's stress for its cutoff.", "caveats": ["It is calculated as a normal spinel, with all the Mn on the tetrahedral sites. Real samples are partly inverted."]}, "notes": ["Our DFT code strained the relaxed crystal, in r²SCAN+U."], "structure": {"origin_choice": 2, "cell": {"a": 8.532}, "sites": [["Mn", "8a", 0.125, 0.125, 0.125], ["Fe", "16d", 0.5, 0.5, 0.5], ["O", "32e", 0.2613, 0.2613, 0.2613]], "relaxed_in": "r²SCAN+U (U = 1.7 eV on Mn and 2.5 eV on Fe)", "starting_structure": "a measured one from the Crystallography Open Database"}, "values": {"bulk_modulus_in_GPa": 172, "shear_modulus_in_GPa": 65, "Young's_modulus_in_GPa": 172}, "notes_on_the_results": {"notes": ["Elastic constants in GPa (atoms relaxed under strains of about 1%): C₁₁ = 229, C₁₂ = 143, C₄₄ = 84.8.", "A polycrystal, by Hill's mean: bulk modulus 172 GPa, shear modulus 64.5 GPa, Young's modulus 172 GPa, Poisson's ratio 0.33."]}, "run_times": {"this_calculation": ["Our DFT code, r²SCAN+U relaxation in a fixed cell for the elastic constants, 2 runs (14 atoms, 5×5×5 k-mesh, spin-polarised): 80 s (4 steps) and 87 s (5 steps) on 16 vCPUs (Intel Xeon).", "Our DFT code, r²SCAN+U relaxation in a fixed cell for the elastic constants (14 atoms, 5×5×5 k-mesh, spin-polarised, 1 step): 22 s on 4 vCPUs (Intel Xeon).", "Together these used 46 vCPU-minutes."]}}